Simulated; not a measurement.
{"formula": "La3Mn2N6", "space_group": "I4/mmm", "property": "magnetic ground state among collinear orders", "method": {"name": "r²SCAN", "program": "dft", "known_error": "On metals of V to Ni other than oxides and halides in our tests, it told rightly whether a magnet has a net moment or is an antiferromagnet in 82 of 96, made strong magnets' net moments 14% too large on average, and gave moments to 13 of 22 that have no magnetic order. Its competing phases and elements may have used any of our builds. Put on one zero, their energies agreed within 0.13 meV per atom in nine of ten, but about one magnetic run in fifty ended in another state."}, "notes": ["The moments are spins alone, and a site's is that within a sphere whose radius is about 0.4 of its atom's shortest bond.", "Plain r²SCAN's moments in the antiferromagnetic metals that we tested were about right where the measured ones are large, but 1 to 2 μB too high where those are about 2 μB or less. Plain r²SCAN also gives moments, small or large, to many metals that have no magnetic order."], "caution": "Some of these results are doubtful; see the notes after them.", "values": {"magnetic_order": "antiferromagnetic", "kind_of_order_is_decided_in_this_method": true, "net_moment_μB_per_formula_unit": 0.0, "site_moments_μB": {"Mn": [2.2, -2.2]}, "list_of_orders": [{"order": "the ground state's order (spins opposed in none of the Mn–Mn pairs at 3.86 Å, all at 4.21 Å and all at 6.47 Å)", "energy_meV_per_magnetic_atom": -9.4}, {"order": "spins opposed in none of the Mn–Mn pairs at 3.86 Å, none at 4.21 Å and all at 6.47 Å", "energy_meV_per_magnetic_atom": -6.1}, {"order": "spins opposed in none of the Mn–Mn pairs at 3.86 Å, all at 4.21 Å and none at 6.47 Å", "energy_meV_per_magnetic_atom": -5.6}, {"order": "parallel spins", "energy_meV_per_magnetic_atom": 0}, {"order": "spins opposed in all of the Mn–Mn pairs at 3.86 Å, all at 4.21 Å and half at 6.47 Å", "energy_meV_per_magnetic_atom": 71}]}, "structure": {"cell": {"a": 3.858, "c": 20.177}, "sites": [["La", "2a", 0, 0, 0], ["La", "4e", 0, 0, 0.1798], ["Mn", "4e", 0, 0, 0.3951], ["N", "4e", 0, 0, 0.3054], ["N", "8g", 0, 0.5, 0.0868]], "relaxed_in": "r²SCAN", "starting_structure": "a calculated one from the Alexandria database"}, "ground_state": {"method": "r²SCAN", "program": "dft", "energy_above_hull_meV_per_atom": 36}, "notes_on_the_results": {"notes": ["By their coarse meshes of k-points, the list's energies can be several meV off.", "Spins are parallel out to 3.86 Å, and opposed in all of the Mn–Mn pairs at 4.23 Å and in none at 5.46 Å. The spins form alternating (001) layers, 4.2 to 5.9 Å apart. The pairs that N bridges at over 140° are Mn–N–Mn at 3.86 Å (159°), all parallel.", "This is the lowest state found from 18 collinear starts. The list's distances and energies, per Mn, are from rougher runs with fewer k-points, on the structure relaxed from parallel spins. With the two compared states relaxed and with the full k-points, this state lies 10.8 meV per Mn below parallel spins. The list leaves out further states, from +52 up."]}}